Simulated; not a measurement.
{"step": "CH3O* → CH3* + O*", "face": "Rh(100)", "about": "Part of a network of reactions for the thermal atomic layer deposition of Rh on itself. The slab was cut from the crystal at rev-vdW-DF2's lattice (a = 3.811 Å), and is 7.6 Å thick, with its lowest 60% of atoms held. In rev-vdW-DF2 its surface energy is 14% above that of the lowest face that was tried, (111). In rev-vdW-DF2's tests of this slab with Cl, CO and an adatom, a finer k-mesh than the energies' moved an energy of adsorption by up to 0.01 eV (0.6%), a wider cell (where the site was the same) by 0.007 eV (0.4%), and more held layers by 0.02 eV (1.1%), where the percentages are of those energies' mean size.", "method": "Plane-wave PAW DFT in our DFT code. rev-vdW-DF2 made the structures and vibrations, from starts that learned potentials proposed, and r²SCAN+rVV10, optB88-vdW and RPBE are single points on those structures. optB88-vdW is close kin to rev-vdW-DF2, so their agreement shows little, and RPBE has no dispersion, so it binds large fragments too weakly. A star marks what is adsorbed. Each fragment is alone in its cell on a clean face, where a film that grows is crowded and rough. Energies are electronic, with no zero-point energy unless they say so. The slab is Rh80, with its lowest 48 atoms held, in a cell of 1.16 nm² by 25 Å, with a dipole correction. Its k-mesh is 2×2 shifted for structures and 3×3 for energies, which are extrapolated from a Gaussian smearing of 0.2 eV. Each energy had a search for lower electronic states. rev-vdW-DF2's also tested for a magnet, and the other methods have spin only where it found one. Wavenumbers are with the slab held still, so by the reduced mass the stretch of a bond to one of its atoms is too low, by up to about half where that atom is much the lighter. Reactants and products are each at their lowest found, and apart, from runs that aren't among those timed here. Atoms count as bonded within 1.22 times the sum of their covalent radii plus 0.1 Å, and hollows of different stacking aren't told apart.", "search": "The learned potential PET-MAD began 18 scans and 40 guesses with the bonds half made, and refined the lowest, which it also tried at 24 other places. Another learned potential climbed from 32 copies of the lowest tops. DFT tried 2 of the lowest paths, and a lower one may exist. Moves between sites and conformers are taken to be faster than the step. One calculator jumped between all these structures, which is the likely cause of any warning on its trajectory's energy.", "known_errors": ["Against 15 barriers of small molecules on Ru, Rh, Ir and NiAl, derived from measurements (three are those of functionals that match molecular beams, one of them RPBE), the mean absolute error was 0.41 eV (46% of the mean size) in rev-vdW-DF2, 0.50 (55%) in r²SCAN+rVV10, 0.35 (39%) in optB88-vdW and 0.16 (18%) in RPBE. On average rev-vdW-DF2 put the 7 from the gas 0.56 eV (77%) too low, the 5 splittings on the surface 0.29 eV (31%) too low and the 3 recombinations 0.28 eV (22%) too high. In rev-vdW-DF2, 29 differences between them of over 0.2 eV (0.87 on average) were 58% off, and 86% had the right sign. So rev-vdW-DF2 missed our pass mark (0.2 eV and 25%, with differences under 50% off and 85% right in sign). RPBE met it. Trends between faces are barely tested. No measured case had a halogen, a precursor or a large ligand, or was on Mo or a silicide.", "A random 162 steps were searched again on PET-MAD alone, about three times as hard and from another seed. In rev-vdW-DF2 its top was over 0.1 eV lower (about 14% of a typical barrier) in 24, and that much higher in 11. Only 10 of the lower ones were converged saddles that lead to the products, and those were at most 0.5 eV lower.", "As a test of the program alone, VASP made r²SCAN+rVV10 single points on the same structures for 1099 steps of smaller fragments without spin. Its barriers differed from our DFT code's by a mean 0.004 eV (0.6% of their mean size), and by at most 0.03."], "outcome": "The top is a saddle that was converged on DFT's forces, with a negative curvature along its mode. DFT relaxations from its two sides gave the structures before and after it. Those could stop at 0.05 eV/Å, so either may be a shelf and no true minimum.", "top_above_the_reactants_eV": {"rev-vdW-DF2": 1.45, "r²SCAN+rVV10": 1.52, "optB88-vdW": 1.48, "RPBE": 1.57, "range": "0.12 eV, 8% of their mean size (0.07 eV without RPBE)"}, "reaction_energy_eV": {"rev-vdW-DF2": -0.17, "r²SCAN+rVV10": -0.29, "optB88-vdW": -0.1, "RPBE": 0.01, "range": "0.30 eV, 211% of their mean size (0.19 eV without RPBE)", "signs": "too near zero to tell"}, "rates": {"about": "By transition-state theory, at kT/h over the highest in free energy of the top and the two sides, with no tunnelling, diffusion or count of equivalent paths. Where two fragments meet, a constant is per site, and is to be multiplied by both coverages. The adsorbate's atoms vibrate harmonically on a rigid slab, with imaginary modes and those under 50 cm⁻¹ raised to that, which understates the entropy of what is loosely bound.", "°C": [200, 300, 400], "forward": {"rev-vdW-DF2_zero_point_change_to_the_top_eV": -0.11, "rev-vdW-DF2_prefactor_over_the_top_at_300_°C_per_s": "1.1e+13", "log10_rate_constant_per_s": {"rev-vdW-DF2": [-1.4, 1.2, 3.0], "r²SCAN+rVV10": [-2.1, 0.6, 2.5], "optB88-vdW": [-1.7, 1.0, 2.9], "RPBE": [-2.6, 0.2, 2.2], "range": [1.2, 1.0, 0.8], "range_without_RPBE": [0.7, 0.6, 0.5]}}, "backward": {"rev-vdW-DF2_zero_point_change_to_the_top_eV": 0.03, "rev-vdW-DF2_prefactor_over_the_top_at_300_°C_per_s": "9.8e+12", "log10_rate_constant_per_s": {"rev-vdW-DF2": [-4.7, -1.6, 0.6], "r²SCAN+rVV10": [-6.6, -3.2, -0.7], "optB88-vdW": [-4.2, -1.2, 1.0], "RPBE": [-4.0, -1.0, 1.1], "range": [2.6, 2.2, 1.8], "range_without_RPBE": [2.4, 2.0, 1.7]}}}, "in_rev-vdW-DF2": {"apart": {"CH3O*": "O to 2 Rh", "CH3*": "C to 2 Rh; H to 1 Rh", "O*": "O to 4 Rh"}, "along_the_path": {"before": {"eV_against_the_top_on_the_structures_mesh": -1.35, "parting_C1–O5_Å": 1.45, "bonded": "O to 4 Rh"}, "top": {"eV_against_the_top_on_the_structures_mesh": 0.0, "parting_C1–O5_Å": 1.87, "bonded": "C to 1 Rh; O to 3 Rh"}, "after": {"eV_against_the_top_on_the_structures_mesh": -1.4, "parting_C1–O5_Å": 3.03, "bonded": "C to 1 Rh; O to 3 Rh"}}, "at_the_top": {"bonds_to_the_slab_Å": {"C1–Rh(s)": [2.32], "O5–Rh(s)": [2.03, 2.22, 2.22]}, "own_bonds_Å": {"C1–H2": 1.11, "C1–H3": 1.09, "C1–H4": 1.09}, "bader_charge_e": -0.53, "bader_charges_e": {"C1": 0.03, "H2": 0.06, "H3": 0.07, "H4": 0.07, "O5": -0.76}, "work_function_eV": {"clean": 5.37, "with_it": 4.94}, "d_band_centre_of_the_bonded_atoms_when_clean_eV": -1.69, "largest_move_of_a_slab_atom_Å": 0.14, "wavenumbers_cm-1": "597i 97 132 151 196 254 411 728 846 1142 1337 1373 2784 3059 3152", "structure_Å": "C1 0.00 0.00 2.42; H2 0.78 -0.77 2.22; H3 0.42 0.89 2.89; H4 -0.88 -0.43 2.89; O5 -0.98 0.98 1.17; Rh(s) 0.25 -0.25 0.12; Rh(s) 0.18 2.50 0.04; Rh(s) -2.50 -0.17 0.04"}}, "run_times": ["a search for a fragment's poses with the learned potential PET-MAD (85 atoms): 153 s on 16 vCPUs (Intel Xeon).", "a search for a step's saddles with the learned potential PET-MAD (85 atoms): 1,270 s on 16 vCPUs (Intel Xeon).", "rev-vdW-DF2 search for a saddle and its ends in our DFT code, with the learned potential PET-MAD choosing the steps (85 atoms): 1,485 s on 16 vCPUs (Intel Xeon).", "rev-vdW-DF2 relaxation of a slab in our DFT code (80 atoms): 67 s on 16 vCPUs (Intel Xeon).", "rev-vdW-DF2 single point on a slab in our DFT code, with a search for lower electronic states, 3 runs (80 to 85 atoms): 36 to 717 s each on 16 vCPUs (AMD EPYC, Intel Xeon).", "r²SCAN+rVV10 single point on a slab in our DFT code, with a search for lower electronic states, 2 runs (80 to 85 atoms): 157 to 453 s each on 16 vCPUs (AMD EPYC, Intel Xeon).", "optB88-vdW single point on a slab in our DFT code, with a search for lower electronic states, 2 runs (80 to 85 atoms): 95 to 129 s each on 16 vCPUs (Intel Xeon).", "RPBE single point on a slab in our DFT code, with a search for lower electronic states, 2 runs (80 to 85 atoms): 78 to 153 s each on 16 vCPUs (Intel Xeon).", "searches for saddles and their ends with a learned potential, and not DFT (85 atoms): 18 s on one shared H100.", "rev-vdW-DF2 force constants of an adsorbate by finite differences in our DFT code (85 atoms): 860 s on 16 vCPUs (AMD EPYC)."]}